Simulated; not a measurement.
{"formula": "SrFePu2N4", "space_group": "Cmcm", "property": "magnetic ground state among collinear orders", "method": {"name": "r²SCAN", "program": "dft", "known_error": "On compounds of Ce, Yb and the actinides in our tests, it told rightly whether a magnet has a net moment or is an antiferromagnet in 29 of 41, and gave moments to 30 of 43 that have no magnetic order."}, "notes": ["The moments are spins alone, and a site's is that within a sphere whose radius is about 0.4 of its atom's shortest bond.", "A label such as N1 counts that element's sites, in the structure's order.", "The values with spin–orbit coupling rest on a further run, with no atom moved and the spins started along c. All the others leave it out. A small change in an actinide's spin doesn't show that the coupling matters little.", "A partly filled 5f shell has several states in r²SCAN, and a calculation can end in one that is up to 0.1 eV per atom above the lowest, with another gap and another ranking of the magnetic orders. In our tests, r²SCAN's volumes for metals with moments on plutonium ran from 6% too small to 10% too large.", "The moments on plutonium are the spins alone, without the orbital moment, which opposes the spin and is usually as large or larger. The real moments on plutonium, and their order, may be quite different, and in many such metals they vanish.", "The fillings of the 5f orbitals in these states weren't compared, so some of the difference between them may not be a coupling of the spins.", "Plain r²SCAN's moments in the antiferromagnetic metals that we tested were about right where the measured ones are large, but 1 to 2 μB too high where those are about 2 μB or less. Plain r²SCAN also gives moments, small or large, to many metals that have no magnetic order.", "DFT can miss strong correlation in the 5f bands of plutonium, so the real states at the Fermi level may be quite different."], "caution": "Some of these results are doubtful; see the notes after them.", "values": {"magnetic_order": "antiferromagnetic", "kind_of_order_is_decided_in_this_method": true, "net_moment_μB_per_formula_unit": 0.0, "site_moments_μB": {"Fe": [2.93, -2.93], "Pu": [3.64, -3.64], "N1": [0.22, -0.22], "N2": [0.25, -0.25], "N3": [0.09, -0.09]}, "with_spin_orbit": {"sizes_of_spin_moments_μB": {"Fe": 2.91, "Pu": 3.44, "N": {"from": 0.09, "to": 0.24}}}, "without_it_on_the_same_k_points": {"sizes_of_spin_moments_μB": {"Fe": 2.93, "Pu": 3.65, "N": {"from": 0.09, "to": 0.25}}}, "list_of_orders": [{"order": "the ground state's order (spins opposed in all of the Fe–Pu pairs at 2.91 Å, none of the Pu–Pu pairs at 3.29 Å, half at 3.52 Å, none of the Fe–Pu pairs at 4.24 Å and none of the Pu–Pu pairs at 4.82 Å)", "energy_meV_per_magnetic_atom": -118}, {"order": "spins opposed in all of the Fe–Pu pairs at 2.91 Å, all of the Pu–Pu pairs at 3.29 Å, none at 3.52 Å, all of the Fe–Pu pairs at 4.24 Å and all of the Pu–Pu pairs at 4.82 Å", "energy_meV_per_magnetic_atom": -86}, {"order": "spins opposed in all of the Fe–Pu pairs at 2.91 Å, all of the Pu–Pu pairs at 3.29 Å, half at 3.52 Å, none of the Fe–Pu pairs at 4.24 Å and all of the Pu–Pu pairs at 4.82 Å", "energy_meV_per_magnetic_atom": -84}, {"order": "Fe opposed to Pu (spins opposed in all of the Fe–Pu pairs at 2.91 Å, none of the Pu–Pu pairs at 3.29 Å, none at 3.52 Å, all of the Fe–Pu pairs at 4.24 Å and none of the Pu–Pu pairs at 4.82 Å)", "energy_meV_per_magnetic_atom": -78}, {"order": "parallel spins", "energy_meV_per_magnetic_atom": 0}]}, "structure": {"cell": {"a": 3.524, "b": 11.688, "c": 11.572}, "sites": [["Sr", "4c", 0, 0.1015, 0.25], ["Fe", "4c", 0, 0.8359, 0.25], ["Pu", "8f", 0, 0.3694, 0.0524], ["N", "4a", 0, 0, 0], ["N", "4c", 0, 0.4219, 0.25], ["N", "8f", 0, 0.2563, 0.6111]], "relaxed_in": "r²SCAN", "starting_structure": "a calculated one from the Alexandria database"}, "ground_state": {"method": "r²SCAN", "program": "dft", "energy_above_hull_meV_per_atom": 1}, "notes_on_the_results": {"notes": ["By their coarse meshes of k-points, the list's energies can be several meV off.", "Spins are opposed in all of the Fe–Pu pairs at 2.91 Å and in none of the Pu–Pu pairs at 3.29 Å. The spins form alternating (100) layers, 1.8 Å apart. The pairs that N bridges at over 140° are Fe–N–Pu at 4.24 Å (179°), all parallel; and Pu–N–Pu at 4.57 Å (150°) and 4.82 Å (180°), all parallel.", "This is the lowest state found from 35 collinear starts. The list's distances and energies, per Fe or Pu atom, are from rougher runs with fewer k-points, on one structure close to the final one. With the two compared states relaxed and with the full k-points, this state lies 111 meV per Fe or Pu atom below parallel spins. The list leaves out further states, from −76 up.", "Without a U, r²SCAN may turn an insulating nitride with moments into a metal: in our tests HSE06 opened a gap of over 0.3 eV in 12 of 40 such metals."]}}